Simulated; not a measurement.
{"formula": "Ba2PtAuIn4", "space_group": "Amm2", "property": "electric field gradients and quadrupole couplings", "method": {"name": "r²SCAN", "program": "dft", "known_error": "These runs use's own PAW data, which differ from the ground state's."}, "notes": ["The gradients are for atoms at rest. Vzz is the tensor's principal value of largest size. A coupling is the size of eQVzz/h, for the isotope's tabulated quadrupole moment Q (Stone, IAEA, INDC(NDS)-0833, 2021). A site's number counts its element's sites in the structure's order.", "Spin–orbit coupling is left out, which can move the gradients at and beside Pt, Au and In. In our tests it moved some heavy elements' by next to nothing, and Bi's in Bi₂Se₃ by over half.", "We haven't compared a gradient at Pt with measurement, so the known error doesn't cover it."], "caution": "Some of these results are doubtful; see the notes after them.", "structure": {"cell": {"a": 8.029, "b": 4.546, "c": 12.268}, "sites": [["Ba", "2a", 0, 0, 0], ["Ba", "2b", 0.5, 0, 0.0988], ["Pt", "2a", 0, 0, 0.2731], ["Au", "2b", 0.5, 0, 0.8208], ["In", "4c", 0.1881, 0, 0.7142], ["In", "4c", 0.3015, 0, 0.385]], "relaxed_in": "r²SCAN", "starting_structure": "a calculated one from the Open Quantum Materials Database"}, "values": {"sites": {"Ba1": {"Vzz_1e21_V_per_m2": 11.8, "asymmetry": 0.86, "isotope": "137Ba", "quadrupole_coupling_size_MHz": 67.6, "highest_NQR_line_MHz": 37.7}, "Ba2": {"Vzz_1e21_V_per_m2": 10.5, "asymmetry": 0.6, "isotope": "137Ba", "quadrupole_coupling_size_MHz": 59.9, "highest_NQR_line_MHz": 31.7}, "Pt": {"Vzz_1e21_V_per_m2": 12.8, "asymmetry": 0.55}, "Au": {"Vzz_1e21_V_per_m2": 12.1, "asymmetry": 0.27, "Vzz_axis": "along c", "isotope": "197Au", "quadrupole_coupling_size_MHz": 160, "highest_NQR_line_MHz": 81.0}, "In1": {"Vzz_1e21_V_per_m2": 10.2, "asymmetry": 0.04, "isotope": "115In", "quadrupole_coupling_size_MHz": 191, "highest_NQR_line_MHz": 31.9}, "In2": {"Vzz_1e21_V_per_m2": 6.0, "asymmetry": 0.92, "isotope": "115In", "quadrupole_coupling_size_MHz": 112, "highest_NQR_line_MHz": 17.3}}}, "ground_state": {"method": "r²SCAN", "program": "dft", "energy_above_hull_meV_per_atom": 18, "magnetic_order": "none"}, "notes_on_the_results": {"notes": ["By Löwdin's projections in the DFT code, Au's d orbitals hold 9.61 electrons, and dxy + dx²−y² − (dxz + dyz)/2 − dz² is −0.04, with z along the axis of Vzz. These counts move charge from anions to cations, so they compare only between sites with like neighbours, and to about 0.03 electron. A positive imbalance makes Vzz more positive, but uneven p orbitals, which aren't counted, often outweigh it.", "The gradient at Pt is what is left of large parts that cancel.", "The gradient at Au is less sure than the known error says. Those of linear gold(I) were 11 to 38% too small, and those of square-planar gold(III) up to 1.9 mm/s off, most of all where the measured one is near zero.", "At Ba1, Ba2, Pt, In1 and In2, a coarser mesh of k-points may change the gradient by up to a quarter, or by 0.04 × 10²¹ V/m² where it is small.", "Where the asymmetry is near 1, Vzz's sign and axis say little."]}, "run_times": {"this_property": ["r²SCAN single point with electric field gradients (8 atoms, 1,764 k-points): 3.6 min on 4 vCPUs (Intel Xeon).", "r²SCAN single point with electric field gradients on a coarser k-mesh as a check (8 atoms, 864 k-points): 50 s on 4 vCPUs (Intel Xeon).", "r²SCAN single point (8 atoms, 384 k-points): 49 s on 4 vCPUs (AMD EPYC).", "Together these used 21 vCPU-minutes."]}}